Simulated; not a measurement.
{"material": "amorphous Ta₅₀Al₅₀", "nominal_atomic_percent": {"Al": 50, "Ta": 50}, "how_its_cells_were_made": "The learned potential PET-MAD-S 1.6 cooled 6 melts of about 100 atoms (starting temperature 2800 to 3100 K) at 31 to 290 K/ps, with its pressure corrected to DFT's, to 45% of their starting temperature, and then to 300 K in a few ps. VASP, in r²SCAN at one k-point, without spin, then relaxed each glass's atoms and volume at 0 K. So fast a quench leaves more disorder than a real glass has, and the composition may really crystallise or unmix.", "cell": "Number 3 of 6. One cell's values scatter about the glass's.", "atoms_in_the_cell": {"Al": 50, "Ta": 50}, "structure": {"method": "A learned potential's quench, relaxed in r²SCAN by VASP.", "cubic_cell_side_angstrom": 11.932, "positions_angstrom": {"Al": [[4.12, 10.99, 7.37], [1.99, 9.79, 6.54], [9.73, 2.9, 1.45], [8.1, 7.0, 9.35], [2.63, 6.95, 5.54], [2.63, 5.02, 1.3], [8.27, 8.06, 2.2], [10.67, 1.54, 11.13], [1.65, 9.36, 3.88], [9.35, 10.28, 1.38], [6.17, 11.64, 10.99], [0.74, 8.49, 10.71], [7.53, 3.94, 0.68], [7.24, 7.81, 6.75], [9.88, 4.25, 6.02], [3.75, 4.66, 3.75], [0.54, 1.15, 4.14], [0.06, 10.19, 1.1], [4.2, 1.75, 6.8], [6.27, 3.28, 7.56], [5.55, 11.46, 3.85], [2.48, 10.3, 11.81], [3.21, 2.56, 11.79], [6.74, 8.88, 4.04], [0.3, 6.02, 0.27], [10.4, 7.96, 9.67], [4.83, 9.67, 11.46], [5.85, 5.84, 7.76], [3.58, 7.16, 2.85], [6.35, 4.08, 4.93], [5.87, 9.93, 8.99], [8.55, 4.74, 8.18], [9.7, 1.53, 4.4], [5.03, 3.18, 1.74], [1.13, 7.63, 7.87], [9.17, 11.64, 6.49], [7.74, 6.54, 11.92], [10.67, 6.24, 4.47], [1.08, 11.14, 9.76], [6.48, 5.69, 2.5], [0.17, 5.68, 9.13], [1.82, 11.64, 2.51], [2.1, 4.67, 10.74], [8.56, 3.91, 3.59], [1.71, 3.64, 7.9], [0.04, 8.09, 5.6], [5.67, 7.86, 1.06], [8.78, 2.08, 7.48], [1.26, 7.98, 1.67], [8.49, 2.72, 10.23]], "Ta": [[9.88, 5.11, 10.84], [5.4, 6.64, 4.99], [10.32, 7.98, 0.37], [4.4, 0.46, 1.29], [5.89, 2.26, 11.1], [3.15, 6.16, 8.89], [9.85, 5.67, 1.87], [0.38, 3.35, 0.66], [2.97, 9.21, 9.29], [10.88, 8.63, 3.11], [11.47, 10.84, 5.09], [3.84, 9.76, 2.18], [7.19, 1.6, 2.76], [11.48, 9.79, 7.82], [4.94, 5.16, 11.79], [10.06, 6.82, 7.23], [3.89, 4.63, 6.51], [8.42, 11.15, 3.82], [5.53, 7.42, 10.11], [6.59, 10.48, 1.59], [4.05, 3.28, 9.23], [1.19, 0.68, 0.2], [6.62, 10.51, 6.3], [6.91, 1.35, 5.55], [8.24, 0.64, 0.45], [10.49, 10.62, 10.82], [3.01, 11.81, 4.88], [11.42, 3.59, 3.64], [4.48, 8.11, 7.35], [2.26, 2.51, 2.49], [11.58, 2.12, 6.43], [8.5, 0.05, 9.65], [10.89, 0.54, 1.96], [1.08, 5.71, 3.39], [9.34, 9.02, 5.53], [6.71, 4.72, 10.03], [2.08, 2.97, 5.31], [8.59, 9.56, 8.34], [6.22, 0.69, 8.33], [4.21, 9.18, 4.88], [3.63, 0.35, 10.0], [1.7, 0.52, 7.47], [0.55, 5.28, 6.24], [1.23, 2.05, 9.85], [7.77, 9.35, 11.17], [10.98, 0.45, 8.47], [4.54, 2.07, 4.11], [3.18, 7.49, 11.73], [8.14, 6.37, 4.65], [10.85, 3.41, 8.77]]}}, "density": {"method": "The volume that VASP's r²SCAN gave after the learned potential's quench.", "known_error": "Against 31 measured amorphous metals it was 3% high on average, and its root-mean-square error in a change was 9%.", "g_per_cm3": 10.2}, "resistivity": {"method": "Calculated by the Kubo–Greenwood formula, in r²SCAN without spin, by our plane-wave PAW DFT code, at 500 eV on a shifted 3×3×3 mesh. The formula's delta function is broadened to a half-width of 0.1 eV at 1/e of its height. The conductivity is averaged over the axes. The structure is VASP's relaxed one, with no thermal motion, so the temperature enters only by the Fermi function. Spin–orbit coupling, localisation beyond the cell, and a real sample's impurities, voids and surfaces are left out.", "known_error": "It narrowly missed our bar on 93 measured amorphous metals with under 40% of Mn, Fe and Co. It was about 10% low on average, and the root-mean-square error of the logarithm was 26% (32% among films), against 53% for one constant. By a split made afterwards, the 71 that are based on transition metals give 21% against 28%, with 83% of clearly different pairs in the right order, where our bar is 85%. All ten that measure over 300 µΩ cm came out at 0.4 to 0.7 of that. Only one of the 93 held nitrogen, and none was a boride or phosphide of an early transition metal.", "cautions": ["Some of these results are doubtful; see the notes after them."], "at_300_k_microohm_cm": 187.0, "at_other_broadenings_microohm_cm": {"0.05 eV": 210.0, "0.2 eV": 189.0, "0.4 eV": 187.0}, "notes_on_the_results": {"cautions": ["In this cell, Bragg reflections are stronger than in most of our glasses, and such partial order can lower the resistivity.", "In this cell, the program found no broadening at which the conductivity is level at 300 K.", "Among the checked alloys that were calculated at 100 to 200 µΩ cm, one constant did as well as this method (22%), so a small difference from another such alloy may not be real."]}}, "density_of_states": {"method": "Our sums over the same levels, in r²SCAN without spin, by our plane-wave PAW DFT code, each broadened by exp(−x²/s²) with s = 0.15 eV, and counting both spins.", "known_error": "It wasn't checked against measurements. A measured Sommerfeld coefficient is larger than the bare one, by the electrons' coupling to vibrations and spins.", "at_the_fermi_level_per_ev_and_atom": 0.51}, "run_times": ["r²SCAN ground state and Kubo–Greenwood sums in our DFT code (100 atoms): 192 s on 16 vCPUs (AMD EPYC)."]}